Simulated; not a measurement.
{"formula": "Ca2MnO4", "space_group": "Pbam", "property": "orbital make-up of the electronic states", "method": {"name": "r²SCAN+U (U = 1.7 eV on Mn), with Löwdin's projections of the states", "program": "our DFT code", "known_error": "In our tests on eleven compounds of Cr to Ni, VASP's U, which acts on other orbitals than our DFT code's, gave the d states 1 to 9 points more of the valence edge, in one made the lowest empty state another band's, and moved the d states' centre up by up to 0.4 eV and the anion's p down by up to 0.6 in the five where those were compared, while another choice of orbitals often changes a share by 10 to 60% of itself."}, "notes": ["Our DFT code projects the states on free atoms' orbitals, made orthogonal by Löwdin's method, and our own script averages over energy, so counts and shares are approximate.", "A shell's centre is the mean energy of the middle 80% of its filled states, over all its element's atoms, and its marks are the means around their 10% and 90% points. Its count includes its share of the bonds, so a formally empty shell has one too.", "What a shell has below the lowest energy that is counted, as in the 2s bands of N, O and F, is left out, so its count can be short.", "Energies are from the valence-band top, and states are counted down to −12 eV. A shell may have gaps between its marks, so its centre is a mean and needn't be a level. Weight in a distant band can pull a mark far out, and the centre too.", "The U lowers the filled states of the shell that it acts on and raises the empty ones, so these figures depend on its size.", "The shares of the highest filled and the lowest empty state are means over any states that are degenerate with them. Those within 0.3 eV can differ, since a flatter band nearby can outweigh that state.", "The rest of the states lies in shells that aren't named, such as most elements' outer s, or in no orbital, as between the atoms. Most metals' empty p shells aren't projected on, so their neighbours' counts and shares take in part of that weight.", "The empty d shell of Ca is projected on for the shares, and not for the counts.", "The d shell of Ca is wide enough to take in part of the neighbours' states, so its weight in the filled states can be too high.", "The remaining notes are on the crystal's structure and ground state.", "In our tests on oxides, the gap in r²SCAN with a U missed measured ones by 0.5 eV on average, and was about as often too wide as too narrow.", "r²SCAN+U can choose the wrong magnetic order, or give one to a crystal that really has none."], "caution": "The crystal's structure or ground state is in some doubt; see the notes after the results.", "values": {"filled_shells": {"Mn 3d": {"electrons_per_atom": 4.8, "centre_eV": -3.47, "lower_mark_eV": -4.9, "upper_mark_eV": -1.0}, "O 2p": {"electrons_per_atom": 5.2, "centre_eV": -1.87, "lower_mark_eV": -3.9, "upper_mark_eV": -0.4}}, "shares_within_0.3_eV_of_the_valence_band_top_percent": {"O 2p": 89, "Mn 3d": 6, "Ca 3d": 3, "the rest": 2}, "shares_within_0.3_eV_of_the_conduction_band_bottom_percent": {"Mn 3d": 49, "O 2p": 40, "Ca 3d": 4, "the rest": 7}, "shares_of_the_highest_filled_state_percent": {"O 2p": 98, "Ca 3d": 1, "the rest": 1}, "shares_of_the_lowest_empty_state_percent": {"Mn 3d": 50, "O 2p": 34, "Ca 3d": 7, "the rest": 8}}, "structure": {"cell": {"a": 5.672, "b": 9.327, "c": 3.109}, "sites": [["Ca", "4g", 0.0799, 0.3177, 0], ["Mn", "2b", 0, 0, 0.5], ["O", "4g", 0.2098, 0.0489, 0], ["O", "4h", 0.1254, 0.8141, 0.5]], "relaxed_in": "r²SCAN+U (U = 1.7 eV on Mn)", "starting_structure": "a calculated one from the Open Quantum Materials Database"}, "ground_state": {"method": "r²SCAN+U", "program": "our DFT code", "energy_above_hull_meV_per_atom": 46, "magnetic_order": "antiferromagnetic"}, "notes_on_the_results": {"notes": ["The remaining notes are on the crystal's structure and ground state.", "The crystal lies 46 meV per atom above another structure of this formula, one from the Materials Project in space group I4_1/acd."]}, "run_times": {"this_property": ["Our DFT code, r²SCAN+U single point with density of states, 2 runs (14 atoms, 120 k-points, 1,080-point k-mesh for the density of states, spin-polarised): 47 to 60 s each on 16 vCPUs (AMD EPYC).", "Of these, the runs added for the analysis of the shells (methods run: r²SCAN+U) used 16 vCPU-minutes.", "Of these, the runs added for the analysis of the band edges (methods run: r²SCAN+U) used 13 vCPU-minutes.", "A calculation may also rest on runs that weren't added for it."]}}